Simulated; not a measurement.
{"formula": "Li3NdSb2", "space_group": "P-3m1", "property": "Seebeck coefficient against doping and temperature", "of": {"carriers": "electrons"}, "method": {"name": "Boltzmann equation at a constant relaxation time, on HSE06's bands without spin–orbit coupling, as our own script fitted them to its levels and r²SCAN's", "program": "Our DFT code and BoltzTraP2 26.3.1", "known_error": "In our tests on five undoped semimetals at 300 K, it had the wrong sign in two, and missed the measured coefficients by 8 to 79 μV/K, while it gave another, Fe₂VAl, a false gap of about 1 eV. In later tests with our DFT code on ScAs and WSi₂, whose bands overlap by over 1 eV, it had the right signs, and missed their small coefficients by up to 7 μV/K. Our only test on a doped crystal whose bands overlap by over 0.1 eV in r²SCAN was Cu₃SbSe₄, which is really a semiconductor, and there it missed measured coefficients by up to 370 μV/K. Those tests were with spin–orbit coupling."}, "notes": ["BoltzTraP2 interpolated the bands from 299 k-points that symmetry leaves distinct, and misses further points near the edges by about 2 meV.", "Each mass is that of one parabolic band with as many electrons and the same conductivity or Seebeck coefficient. Those are of the electrons alone, and count the undoped crystal's own among them.", "The values without an axis are for grains of all orientations side by side.", "While one sign of carrier conducts, the coefficient depends on how the relaxation time changes with energy, and not on its length. The second set of values has scattering in proportion to the density of states, which in doped crystals missed measurements by more, nearly always falling short, and sometimes had the wrong sign.", "Doping only moves the Fermi level in the static crystal's bands, which is crude at 10²¹ per cm³. Phonon drag and polarons are left out, and whether the crystal can be so doped or so heated isn't calculated.", "The remaining notes are on the crystal's structure and ground state.", "Nd is calculated as trivalent, with its 4f electrons held in the core, so their moment and levels are left out. Its PAW file is pslibrary's, regenerated with an added f projector that was set by agreement with VASP.", "The ground state's values with spin–orbit coupling are our DFT code's without it, plus the changes that VASP finds in r²SCAN, since our DFT code can't add it with our PAW files that hold 4f electrons in the core."], "caution": "Some of these results are doubtful; see the notes after them.", "structure": {"cell": {"a": 4.592, "c": 7.353}, "sites": [["Li", "1a", 0, 0, 0], ["Li", "2d", "1/3", "2/3", 0.1451], ["Nd", "1b", 0, 0, 0.5], ["Sb", "2d", "1/3", "2/3", 0.7556]], "relaxed_in": "r²SCAN", "starting_structure": "a calculated one from the Materials Project"}, "values": {"net_doping_per_cm3": [1e+18, 1e+19, 1e+20, 1e+21], "seebeck_coefficient_microvolt_per_K": {"300 K": [-71, -225, -101, -35], "600 K": [-23, -92, -166, -69], "900 K": [-14, -42, -172, -99]}, "seebeck_coefficient_with_scattering_by_density_of_states_microvolt_per_K": {"300 K": [89, -114, -60, 0], "600 K": [88, 56, -84, -16], "900 K": [76, 68, -31, -36]}, "seebeck_coefficient_by_axis_microvolt_per_K": {"a": {"300 K": [-244, -251, -103, -39], "600 K": [-173, -214, -177, -76], "900 K": [-133, -158, -212, -107]}, "c": {"300 K": [112, -157, -93, -11], "600 K": [120, 73, -126, -27], "900 K": [116, 103, -53, -45]}}, "conductivity_over_relaxation_time_1e18_per_ohm_m_s": {"300 K": [0.52, 1.1, 9.4, 66], "600 K": [2.6, 2.7, 8.9, 65], "900 K": [5.7, 5.7, 9.5, 63]}, "conductivity_over_relaxation_time_by_axis_1e18_per_ohm_m_s": {"a": {"300 K": [0.4, 1.2, 11, 84], "600 K": [1.9, 2.3, 10, 83], "900 K": [4.5, 4.8, 11, 82]}, "c": {"300 K": [0.75, 0.94, 6.7, 29], "600 K": [3.9, 3.4, 6.1, 27], "900 K": [8.2, 7.7, 7.1, 25]}}, "undoped_seebeck_coefficient_microvolt_per_K": {"300 K": -16, "600 K": -15, "900 K": -11}, "undoped_seebeck_coefficient_with_scattering_by_density_of_states_microvolt_per_K": {"300 K": 116, "600 K": 90, "900 K": 77}, "undoped_seebeck_coefficient_by_axis_microvolt_per_K": {"a": {"300 K": -212, "600 K": -166, "900 K": -130}, "c": {"300 K": 148, "600 K": 124, "900 K": 117}}, "undoped_conductivity_over_relaxation_time_1e18_per_ohm_m_s": {"300 K": 0.51, "600 K": 2.6, "900 K": 5.7}, "undoped_conductivity_over_relaxation_time_by_axis_1e18_per_ohm_m_s": {"a": {"300 K": 0.35, "600 K": 1.8, "900 K": 4.4}, "c": {"300 K": 0.83, "600 K": 4.0, "900 K": 8.2}}, "undoped_carriers_of_each_sign_per_cm3": {"300 K": 2.2e+18, "600 K": 1.2e+19, "900 K": 3e+19}, "fermi_level_above_the_conduction_band_bottom_eV": {"300 K": [-0.05, -0.01, 0.09, 0.36], "600 K": [-0.07, -0.05, 0.06, 0.34], "900 K": [-0.09, -0.08, 0.02, 0.32]}, "conductivity_mass_in_electron_masses": {"300 K": [0.27, 0.27, 0.3, 0.43], "600 K": [0.31, 0.31, 0.32, 0.44], "900 K": [0.34, 0.34, 0.35, 0.45]}, "seebeck_mass_in_electron_masses": {"300 K": [0.75, 0.76, 0.78, 1.2], "600 K": [0.8, 0.81, 0.83, 1.2], "900 K": [0.89, 0.89, 0.91, 1.2]}, "highest_power_factor_over_relaxation_time_1e10_W_per_m_K2_s": {"300 K": 9.9, "600 K": 31, "900 K": 61}, "doping_at_that_power_factor_per_cm3": {"300 K": 6e+19, "600 K": 1e+21, "900 K": 1e+21}, "seebeck_coefficient_at_that_power_factor_microvolt_per_K": {"300 K": -134, "600 K": -69, "900 K": -99}, "with_a_coefficient_of_at_least_100_microvolt_per_K": {"highest_power_factor_over_relaxation_time_1e10_W_per_m_K2_s": {"600 K": 28, "900 K": 61}, "doping_at_that_power_factor_per_cm3": {"600 K": 4e+20, "900 K": 1e+21}, "seebeck_coefficient_at_that_power_factor_microvolt_per_K": {"600 K": -100, "900 K": -100}}}, "ground_state": {"method": "r²SCAN", "program": "our DFT code", "energy_above_hull_meV_per_atom": 0, "magnetic_order_without_4f_moments": "none"}, "notes_on_the_results": {"notes": ["The bands are r²SCAN's, corrected by a fit to HSE06's own levels at 60 k-points. Near the edges the fit misses a point that is left out of it by about 1 meV, on average.", "The bands have a gap of 0.07 eV, against an overlap of 0.03 eV in r²SCAN. A narrow gap or an overlap can change much with the method, and these results with it. The 4f electrons of Nd are held in the core. That leaves out their moments, which would scatter the carriers, and their levels, which may lie in the gap and trap them.", "Within 0.3 eV of their bottom, the conduction bands have minima at L (3 valleys). Valleys with a barrier of under 15 meV between them count as one.", "These bands leave out spin–orbit coupling, which our DFT code can't give with the PAW files that we made to hold 4f in the core. It would change the coefficient wherever it splits or moves a band's edge. In VASP's r²SCAN, the bands have an overlap of 0.17 eV with it, and a gap or overlap of under 0.05 eV without.", "If the real crystal has a gap, even HSE06 may leave it too narrow or closed, since the structure was relaxed without one, which can move the bonds that set it.", "The undoped crystal's own electrons and holes change the coefficient by 10 μV/K or more up to 10¹⁹ per cm³ at 300 K, up to 10²⁰ at 600 K and up to 10²⁰ at 900 K, and the second set's often at heavier doping and lower temperature too. Those values hang on the gap, and on giving electrons and holes the same relaxation time.", "The undoped values hang on the gap, and the coefficient above all on the assumption that electrons and holes have the same relaxation time. At 300, 600 and 900 K the two sets disagree even in its sign, so the bands alone don't settle it.", "The highest power factor is sought among the dopings of 10¹⁷ to 10²¹ per cm³ that give the coefficient the carriers' own sign, and leave the Fermi level within 0.5 eV of the gap. At 600 and 900 K it is still rising at one of those limits. At 600 and 900 K its coefficient is under 100 μV/K in size, so the carriers' own conduction of heat would leave a poor thermoelectric.", "The remaining notes are on the crystal's structure and ground state.", "The ground state's bands, in r²SCAN, touch or overlap only slightly, and that functional can close a real gap."]}, "run_times": {"this_property": ["Our DFT code, r²SCAN single point with band energies, 5 runs (6 atoms, 450 k-points): from 10 s (bands at 34 k-points) to 16 s (bands at 129 k-points) on 4 vCPUs (AMD EPYC), summing to 62 s.", "Gaussian-process model of a hybrid's correction to the bands, 3 runs: 1 to 2 s each on 4 vCPUs (AMD EPYC), summing to 5 s.", "Our DFT code, HSE06 single point with band energies, 2 runs (6 atoms, 75 k-points, light settings): 1.8 min (bands at 20 k-points) and 2.1 min (bands at 28 k-points) on 16 vCPUs (AMD EPYC).", "BoltzTraP2, band interpolation and Boltzmann transport (6 atoms, 5 bands, 299 irreducible k-points): 22 s on 4 vCPUs (AMD EPYC).", "BoltzTraP2, band interpolation and search for valleys (6 atoms, 5 bands, 299 irreducible k-points): 19 s on 4 vCPUs (AMD EPYC).", "Together these used 69 vCPU-minutes."]}}